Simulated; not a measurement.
{"formula": "Mg2Co3P", "space_group": "P6_3/mmc", "property": "plasma frequency and Fermi velocity", "method": {"name": "r²SCAN", "program": "The DFT code and BoltzTraP2 26.3.1", "known_error": "In our tests on 28 metals, its plasma frequencies missed the measured ones by 13% in the median and were mostly too high, most of all in the magnets Fe and FeSn, at 1.7 and 2.6 times the measured."}, "notes": ["BoltzTraP2 interpolated the bands from 675 irreducible k-points. The sums over the Fermi surface are at 300 K, without spin–orbit coupling. The plasma frequency is Drude's, unscreened. All electrons are taken to have one mean free path λ, which isn't calculated. Correlations that make electrons heavier are left out.", "These are the figures of the magnetic order that is given, and can change much with that order.", "The remaining notes are on the crystal's structure and ground state.", "r²SCAN puts the magnetic metals Cr, Fe and Co too low in energy beside many of their compounds, so one that has been made can seem unstable, most of all where that element is among its competing phases.", "r²SCAN can give a metal moments that are too large, or that the real one lacks, and can choose the wrong order."], "values": {"plasma_frequency_eV": 2.51, "rms_fermi_velocity_1e5_m_per_s": 2.81, "resistivity_times_mean_free_path_1e-16_ohm_m2": 23.4, "lowest_plasma_frequency_eV": 2.35, "highest_plasma_frequency_eV": 2.8, "resistivity_times_mean_free_path_along_best_axis_1e-16_ohm_m2": 18.6, "resistivity_times_mean_free_path_along_worst_axis_1e-16_ohm_m2": 26.9}, "structure": {"cell": {"a": 4.876, "c": 7.546}, "sites": [["Mg", "4f", "1/3", "2/3", 0.0647], ["Co", "6h", 0.8292, 0.6584, 0.25], ["P", "2a", 0, 0, 0]], "relaxed_in": "r²SCAN", "starting_structure": "a calculated one from the Open Quantum Materials Database"}, "ground_state": {"method": "r²SCAN", "program": "dft", "energy_above_hull_meV_per_atom": 71, "magnetic_order": "antiferromagnetic"}, "notes_on_the_results": {"notes": ["The plasma frequency is 2.35 eV in the ab plane and 2.80 along c, with a root mean square of 2.51. On their own k-mesh, these sums have 0.39 states per eV and atom at the Fermi level.", "The resistivity times λ is 26.9 × 10⁻¹⁶ Ω m² in the ab plane and 18.6 along c, with a harmonic mean of 23.4."]}, "run_times": {"this_property": ["r²SCAN single point with band energies, 8 runs (12 atoms, 700 k-points, spin-polarised): from 15 s (bands at 56 k-points) to 52 s (bands at 320 k-points) on 16 vCPUs, summing to 5.1 min.", "BoltzTraP2, band interpolation and Boltzmann transport, 4 runs (12 atoms, 8 bands): from 5 s (120 irreducible k-points) to 8 s (675 irreducible k-points) on 4 vCPUs (AMD EPYC), summing to 24 s.", "Together these used 83 vCPU-minutes."]}}